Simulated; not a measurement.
{"title": "The binding of Mg–H pairs in Cu", "host": {"structure": "face-centred cubic", "space_group": "Fm-3m (225)", "sites_in_the_supercell": 108, "its_shortest_side_Å": 10.7}, "method": "Plane-wave PAW DFT in VASP 6.6.1, at 0 K and with no zero-point energy, in one periodic supercell of the ideal crystal. The learned potential PET-MAD proposed starts, and r²SCAN relaxed them. PBEsol and RPBE are single points on those structures, scaled to each one's own volume, and might themselves prefer others. All three share r²SCAN's corrections for a denser k-mesh and for elastic images. Relaxations were at a fixed lattice, at 420 eV on a 2×2×2 shifted mesh. The pairs' began shaken, and any symmetry that they nearly ended with was then made exact. The guests' values are from final single points at 500 eV, on a 4×4×4 shifted mesh, with Gaussian smearing of 0.2 eV extrapolated to none. The denser mesh is 6×6×6 shifted, with r²SCAN's density held, so VASP warns of its stress and forces, which aren't used. The potential relaxed 33 placings of the pair, and r²SCAN 5 of those: the nearest few, and the potential's lowest. So a lower form, or a bound one further apart, can have been missed. Of the forms that the potential's lowest led to, 1 lay over 0.12 eV above r²SCAN's lowest at the relaxations' settings, and went no further. Sites are compared without the correction for images, with a replaced atom going to the bulk. No run with a guest had spin.", "definitions": "A binding energy is the total energy of the two lone guests' cells, less that of the pair's cell and the perfect one, so it's positive where they attract. It's corrected for each cell's elastic energy with its periodic images, by point dipoles in an anisotropic continuum, from r²SCAN's stresses and stiffness in all three methods. Each guest is on the site that r²SCAN found lowest for it alone, of those listed as tried, and may shift in a pair. Only the lowest place of each sort is given, and another, such as a second kind of void, can lie within 0.03 eV. The host lacks only the atoms that the guests replace. No further vacancy, antisite or third guest takes part, and nothing precipitates, though any of those may lie far lower. Spins are collinear, with no spin–orbit coupling. A relaxation volume is that by which the free crystal would swell, and a moment is that in the atom's own sphere. A guest's neighbours are the host's atoms up to 0.35 Å beyond its nearest. A lone guest's offset of under 0.1 Å from its site may only be left from a shaken start.", "lab_check": "Pairs of a substitutional and an interstitial guest missed our mark against measurements. For O with Ti, V and Ta in Nb, r²SCAN binds too weakly by 0.19, 0.14 and 0.24 eV (27, 25 and 80%), so its mean error is 37% of their mean binding, where the mark was 30%. The signs and the order are right. Those measurements (Lauf and Altstetter, Acta Metall. 27, 1979) rest on a model of trapping in alloys of a few per cent. No other host, and no interstitial but O, was checked.", "known_errors": "The cell's size is probably the largest error. Going from 108 to 256 atoms moved r²SCAN's binding energy of the closest pair by 0.004 eV (2%) for Al–Al in Cu and 0.005 (10%) for Cu–Cu in Al, but by 0.08 (48%) for Ti–O in Al, whose greatest fell by 0.06 (60%). So one of under about 0.1 eV may be the cell's, even where the methods agree. Relaxing at the coarser settings can leave 0.02 eV, which is 20% of a weak binding of 0.1 eV. In five cases, denser meshes moved r²SCAN's by up to 0.024 eV (at most 14% of a case's largest), and the other two methods', with the shared correction, by up to 0.04 (at most 42%). In two, a higher cutoff with harder datasets moved them by up to 0.008 eV (5%). Those tests moved a lone guest's relaxation volume by up to 1.3 Å³ (20%). A harder search with the same potential, from another seed, found no lower pair in 6 of 6 cases. All these tests were in Al or Cu, but for one of the self-consistent mesh in Mo. Halving the smearing moves a binding energy by 0.005 eV on average (5% of a weak one), and by up to 0.025. No second code has repeated these values.", "host's_volume_per_atom_Å³": {"r²SCAN": 11.39, "PBEsol": 11.31, "RPBE": 12.41}, "lone_guests_in_r²SCAN": {"Mg": {"site": "in place of Cu", "neighbours_Å": "12 Cu at 2.58", "off_its_site_Å": 0.0, "Bader_charge": 1.53, "principal_elastic_dipoles_eV": [5.0, 5.0, 5.0]}, "H": {"site": "between the sites", "other_sites_tried_eV_above_it": {"off-centre in a vacancy of Cu": 0.87}, "neighbours_Å": "6 Cu at 1.83", "Bader_charge": -0.28, "relaxation_volume_Å³": 2.7, "principal_elastic_dipoles_eV": [2.7, 2.7, 2.7]}}, "pairs": [{"distance_Å": 2.02, "binding_energy_eV": {"r²SCAN": 0.001, "PBEsol": -0.019, "RPBE": -0.004}, "of_which_the_corrections_eV": {"for_images": 0.007, "to_the_densest_mesh": 0.012}, "r²SCAN": {"shared_neighbours": 4, "host's_largest_move_Å": 0.09, "Mg": {"neighbours_Å": "4 Cu at 2.54, 4 Cu at 2.59, 4 Cu at 2.65", "off_its_site_Å": 0.08, "Bader_charge": 1.54}, "H": {"neighbours_Å": "1 Cu at 1.72, 4 Cu at 1.84", "Bader_charge": -0.36}}}, {"distance_Å": 3.09, "binding_energy_eV": {"r²SCAN": 0.009, "PBEsol": 0.012, "RPBE": 0.006}, "of_which_the_corrections_eV": {"for_images": 0.007, "to_the_densest_mesh": 0.01}, "r²SCAN": {"shared_neighbours": 3, "host's_largest_move_Å": 0.07, "Mg": {"neighbours_Å": "3 Cu at 2.57, 6 Cu at 2.58, 3 Cu at 2.60", "off_its_site_Å": 0.02, "Bader_charge": 1.53}, "H": {"neighbours_Å": "3 Cu at 1.82, 3 Cu at 1.85", "Bader_charge": -0.28}}}, {"distance_Å": 4.01, "binding_energy_eV": {"r²SCAN": 0.004, "PBEsol": 0.001, "RPBE": 0.002}, "of_which_the_corrections_eV": {"for_images": 0.006, "to_the_densest_mesh": 0.008}, "r²SCAN": {"shared_neighbours": 1, "host's_largest_move_Å": 0.06, "Mg": {"neighbours_Å": "1 Cu at 2.56, 1 Cu at 2.57, 8 Cu at 2.58, 2 Cu at 2.59", "off_its_site_Å": 0.01, "Bader_charge": 1.53}, "H": {"neighbours_Å": "1 Cu at 1.81, 2 Cu at 1.82, 2 Cu at 1.83, 1 Cu at 1.84", "Bader_charge": -0.28}}}], "greatest_binding_energy_of_these_eV": {"r²SCAN": 0.009, "PBEsol": 0.012, "RPBE": 0.006}, "the_methods'_agreement": {"the_closest_form": "is within 0.02 eV of no binding in r²SCAN, PBEsol and RPBE", "each_method's_lowest_form": "is within 0.02 eV of no binding in r²SCAN, PBEsol and RPBE", "methods_that_prefer_another_form_than_r²SCAN's_by_over_0.02_eV": "none"}, "atoms_near_r²SCAN's_lowest_pair_Å": "Mg 0.00 0.00 0.00; H 1.78 -1.78 1.78; Cu 1.84 0.04 1.84; Cu 1.84 -1.84 -0.04; Cu -0.04 -1.84 1.84; Cu 1.80 -3.63 1.80; Cu 1.80 -1.80 3.63; Cu 3.63 -1.80 1.80; Cu -1.82 1.82 0.01; Cu -1.82 -0.01 -1.82; Cu 0.01 1.82 -1.82; Cu 1.83 1.81 0.01; Cu -1.81 -0.01 1.83; Cu 0.01 1.81 1.83; Cu 1.83 -0.01 -1.81; Cu -1.81 -1.83 0.01; Cu 0.01 -1.83 -1.81; Cu 0.00 0.00 3.59; Cu 3.59 0.00 0.00; Cu 0.00 -3.59 0.00; Cu 3.61 0.00 3.61; Cu 0.00 -3.61 3.61; Cu 3.61 -3.61 0.00; Cu 3.59 -3.59 3.59", "run_times": ["a reference's energy against its size, by r²SCAN in VASP (1 atoms): 138 s on 32 vCPUs (AMD EPYC).", "a reference's energy against its size, by PBEsol in VASP (1 atoms): 50 s on 32 vCPUs (AMD EPYC).", "a reference's energy against its size, by RPBE in VASP (1 atoms): 55 s on 32 vCPUs (AMD EPYC).", "a relaxation by r²SCAN at the quick settings, in VASP, 12 runs (108 to 109 atoms): 539 to 10,368 s each on 32 vCPUs (AMD EPYC, Intel Xeon).", "the strained host, for its stiffness, by r²SCAN in VASP, 6 runs (1 atoms): 391 to 592 s each on 32 vCPUs (AMD EPYC).", "tests of the perfect cell for a distortion and a moment, by r²SCAN in VASP (108 atoms): 4,659 s on 32 vCPUs (AMD EPYC).", "a single point by r²SCAN at the final settings, and on a denser mesh with its density held, in VASP, 7 runs (108 to 109 atoms): 1,331 to 11,317 s each on 32 vCPUs (AMD EPYC, Intel Xeon).", "a search with the learned potential PET-MAD, 6 runs: 28 to 139 s each on 8 vCPUs (AMD EPYC, Intel Xeon).", "a single point by PBEsol at the final settings, in VASP, 6 runs (108 to 109 atoms): 366 to 1,495 s each on 32 vCPUs (AMD EPYC, Intel Xeon).", "a single point by RPBE at the final settings, in VASP, 6 runs (108 to 109 atoms): 449 to 1,899 s each on 32 vCPUs (AMD EPYC, Intel Xeon)."]}